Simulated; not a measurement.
{"formula": "Ge5As2Te8", "space_group": "C2/m", "property": "relaxed structure and formation energy", "method": {"name": "r²SCAN+rVV10", "program": "dft"}, "notes": ["A learned potential took the relaxation's first steps, and DFT finished it. No distortion of lower symmetry was looked for, except any that an order of spins or orbitals brings, so the crystal may be unstable against one.", "The values with spin–orbit coupling rest on a further run, with no atom moved. All the others leave it out.", "The hull is built from a list of measured and predicted phases of these elements, in the same method. Most of those were relaxed by a learned potential and then loosely by DFT, which in a few left the potential's cell as it was.", "The states at the Fermi level are averaged over about 0.1 eV.", "A label such as Ge1 counts that element's sites, in the structure's order.", "The formation energy is relative to diamond Ge, grey As and trigonal Te."], "structure": {"cell": {"a": 13.066, "b": 5.876, "c": 11.746, "beta": 117.02}, "sites": [["Ge", "2a", 0, 0, 0], ["Ge", "4i", 0.2476, 0, 0.8662], ["Ge", "4i", 0.4829, 0, 0.7366], ["As", "4i", 0.2524, 0, 0.3648], ["Te", "2b", 0, 0.5, 0], ["Te", "2d", 0, 0.5, 0.5], ["Te", "4i", 0.0046, 0, 0.251], ["Te", "4i", 0.2512, 0, 0.1268], ["Te", "4i", 0.2413, 0, 0.6215]], "relaxed_in": "r²SCAN+rVV10", "before_relaxation": {"source": "a calculated one from the Materials Project", "space_group": "C2/m", "cell": {"a": 13.196, "b": 5.948, "c": 11.848, "beta": 116.64}, "sites": [["Ge", "2a", 0, 0, 0], ["Ge", "4i", 0.2496, 0, 0.8744], ["Ge", "4i", 0.4969, 0, 0.7469], ["As", "4i", 0.2501, 0, 0.3754], ["Te", "2b", 0, 0.5, 0], ["Te", "2d", 0, 0.5, 0.5], ["Te", "4i", 0.0008, 0, 0.2499], ["Te", "4i", 0.2493, 0, 0.1253], ["Te", "4i", 0.2508, 0, 0.6246]]}}, "values": {"formation_energy_eV_per_atom": 0.027, "energy_above_hull_meV_per_atom": 76, "cohesive_energy_eV_per_atom": 3.07, "band_gap_eV": 0.0, "states_at_fermi_level_per_eV_per_atom": 0.26, "unenhanced_sommerfeld_coefficient_mJ_per_K2_per_mol_of_atoms": 0.61, "density_g_per_cm3": 6.34, "volume_Å3_per_atom": 26.78, "magnetic_order": "none", "formation_energy_with_spin_orbit_eV_per_atom": 0.032, "band_gap_with_spin_orbit_eV": 0.0, "states_at_fermi_level_with_spin_orbit_per_eV_per_atom": 0.26, "dimensions_of_bonding": 3, "is_polar": false, "nearest_neighbours_Å": {"As–Te": 2.79, "Ge–Te": 2.81}, "neighbours": {"Ge1, Ge2 and Ge3": "6 Te at 2.81 to 3.10 Å [GeTe₆ octahedron, uneven bonds, angles 86 to 96°]", "As": "6 Te at 2.79 to 3.08 Å", "Te1": "6 Ge (4 at 2.94 and 2 at 3.00 Å)", "Te2": "2 As at 2.88 Å and 2 Ge at 2.89 Å", "Te3": "1 As at 2.89 Å and 4 Ge (1 at 2.92 and 3 at 2.94 Å)", "Te4": "1 As at 2.79 Å and 5 Ge at 2.92 to 3.10 Å", "Te5": "2 Ge at 2.81 and 2.84 Å and 3 As (2 at 2.94 and 1 at 3.08 Å)"}, "lowest_mixture_of_other_formulas": [{"formula": "GeTe", "space_group": "R-3m", "share_of_atoms": 0.533, "formation_energy_eV_per_atom": -0.069, "structure_is_from": "Alexandria"}, {"formula": "Te", "share_of_atoms": 0.267}, {"formula": "GeAs2", "space_group": "Pbam", "share_of_atoms": 0.2, "formation_energy_eV_per_atom": -0.059, "structure_is_from": "the Materials Project"}], "energy_above_that_mixture_meV_per_atom": 76}, "measured": ["Measured on Ge5As2Te8 (trigonal, P-3m1): density 6.31 g/cm³ (X-ray density).", "Measured on Ge5As2Te8 (trigonal, P-3m1): density 6.3 g/cm³ (X-ray density)."], "notes_on_the_results": {"notes": ["Through its 2 As, Te2 shares corners with 10 Te (Te–As–Te 88 to 175°). Through their 1 As, Te3 and Te4 each share corners with 5 Te (Te–As–Te 85 to 177°). Through its 3 As, Te5 shares edges with 2 Te, and corners with 11 Te (Te–As–Te 85 to 177°). That count leaves out Ge.", "Another structure of this formula, one from the Materials Project in space group P-3m1, whose strongest bonds, judged by their lengths, form layers, lies 38 meV per atom below the crystal. That structure has a formation energy of −0.011 eV per atom and 27.0 Å³ per atom, and is listed with 15 atoms in its primitive cell. On its own mesh of k-points, that structure's gap is 0.1 eV in r²SCAN+rVV10 (a full calculation, which looks between those k-points, may find it up to 1 eV narrower, or closed). The Materials Project or the COD lists a sample in that space group.", "No lower state came from starting with parallel or opposed spins.", "It has no gap, as the valence and conduction bands overlap, by at least 0.48 eV.", "With spin–orbit coupling it has no gap, as the valence and conduction bands overlap by at least 0.48 eV. Without it there is none, as they overlap by at least 0.48 eV. The two overlaps come from different k-points, so a change in them needn't all be the coupling's."], "on_the_method": {"known_error": "On compounds with a large volume per atom in our tests, it missed measured formation enthalpies by 0.06 eV per atom and volumes by 1.7% on average. Its competing phases and elements may have used any of our builds. Put on one zero, their energies agreed within 0.13 meV per atom in nine of ten, but about one magnetic run in fifty ended in another state."}}, "run_times": {"relaxation_and_ground_state": ["The learned potential PET-MAD, first guess at the structure, which DFT may not use (15 atoms): 12 s on 4 vCPUs (Intel Xeon).", "r²SCAN+rVV10 single point (15 atoms, 24 k-points, spin-polarised): 27 s on 4 vCPUs (Intel Xeon).", "r²SCAN+rVV10 single point, 10 runs: from 8 s (15 atoms, 100 k-points, light settings) to 22 s (30 atoms, 48 k-points, spin-polarised, light settings) on 16 vCPUs (AMD EPYC), summing to 2.7 min.", "r²SCAN+rVV10 relaxation (15 atoms, 120 k-points, 10 steps): 34 s on 16 vCPUs (AMD EPYC).", "r²SCAN+rVV10 single point with band energies, 3 runs (15 atoms, 120 k-points): from 16 s (bands at 60 k-points) to 28 s (bands at 168 k-points) on 16 vCPUs (AMD EPYC), summing to 61 s.", "r²SCAN+rVV10 single point with density of states (15 atoms, 60 k-points, 480-point k-mesh for the density of states): 23 s on 16 vCPUs (AMD EPYC).", "r²SCAN+rVV10+SOC single point with density of states (15 atoms, 60 k-points, 480-point k-mesh for the density of states): 65 s on 16 vCPUs (AMD EPYC).", "r²SCAN+rVV10+SOC single point with band energies (15 atoms, 60 k-points, bands at 13 k-points): 27 s on 16 vCPUs (AMD EPYC).", "Together these used 1.7 vCPU-hours."]}}